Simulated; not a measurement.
{"formula": "Sc6GeTe3Se2", "space_group": "C2/m", "property": "surface energy and work function", "of": {"face": "(1 3 1)", "termination": "Sc, with Sc4GeTe3Se2 at 0.19 Å beneath it as cut"}, "method": {"name": "r²SCAN on a slab", "program": "dft", "known_error": "In our r²SCAN tests, work functions were 0.2 eV too low on average and up to 0.7 (37 faces of 16 crystals), and five elements' mean surface energies within 21% of measurement; compounds' are untested."}, "notes": ["The surface stress is rough: in our test on one face of a metal, it went from 0.8 to 1.9 N/m with the mesh and the thickness.", "The cut breaks 6.2 Sc–Te (2.96 to 3.02 Å), 4.1 Sc–Sc (3.63 to 3.64 Å), 4.1 Sc–Se (2.75 Å) and 2.1 Sc–Ge (2.65 Å) bonds per nm², for the two new faces together.", "The slab is bare and stoichiometric. A learned potential (PET-OMat) chose its cut and starting positions, from which r²SCAN relaxed it. A reconstruction may have been missed, and no other thickness was tried.", "The values leave out spin–orbit coupling."], "values": {"surface_energy_J_per_m2": 0.52, "work_function_eV": 3.38, "tensile_surface_stress_averaged_over_directions_N_per_m": 1.7, "outer_atoms_move_out_from_slab_middle_A": {"Sc": -0.41}}, "structure": {"cell": {"a": 6.925, "b": 11.98, "c": 7.049, "beta": 109.08}, "sites": [["Sc", "4i", 0.2498, 0, 0.7835], ["Sc", "8j", 0.2326, 0.1615, 0.2151], ["Ge", "2a", 0, 0, 0], ["Te", "2d", 0, 0.5, 0.5], ["Te", "4h", 0, 0.1693, 0.5], ["Se", "4g", 0, 0.3339, 0]], "relaxed_in": "r²SCAN", "starting_structure": "a calculated one from the Alexandria database", "slab": {"atoms": 48, "thickness_A": 11.4, "surface_cell": {"a": 9.03, "b": 11.38, "gamma": 70.9}}}, "ground_state": {"method": "r²SCAN", "program": "dft", "energy_above_hull_meV_per_atom": 14, "magnetic_order": "none"}, "run_times": {"this_property": ["The learned potential PET-OMat, first guess at the structure, which DFT may not use (12 atoms): 10 s on 4 vCPUs (AMD EPYC).", "The learned potential PET-OMat, screening and relaxations of candidate slabs, 3 runs (at most 112 atoms): from 30 s (1 face) to 4.8 min (17 faces) on 16 vCPUs (AMD EPYC), summing to 6.4 min.", "r²SCAN relaxation in a fixed cell, 3 runs (cell with vacuum): from 68 s (48 atoms, 16 k-points, 5 steps) to 2.1 min (48 atoms, 20 k-points, 5 steps) on 16 vCPUs, summing to 4.6 min.", "r²SCAN single point, 6 runs: from 28 s (12 atoms, 704 k-points) to 2.4 min (12 atoms, 690 k-points) on 16 vCPUs, summing to 6.9 min.", "Together these used 4.8 vCPU-hours.", "These runs were for 3 cuts of its faces together."]}}